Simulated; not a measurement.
{"formula": "Si", "space_group": "Cmcm", "property": "point defect", "of": {"defect": "interstitial Li"}, "method": {"name": "r²SCAN supercell at one k-point, searched from several starting structures in PBEsol, corrected for its size, and set against HSE06's band edges", "program": "VASP 6.6.1, with our DFT code for the band edges and the permittivity, and pydefect 0.10.1 for the correction", "known_error": "This sort of defect wasn't checked systematically, but donors' levels deeper than 0.1 eV were 0.4 eV from measured ones on average, and anion vacancies' 0.6 eV; formation energies were 0.5 eV off for Schottky and Frenkel pairs, nearly all in halides, and a like calculation of neutral oxygen vacancies was 0.8 eV off."}, "notes": ["Only its likeliest places were calculated, so a lower one may have been missed. Only the nearest neighbours are listed, so longer bonds may be left out."], "caution": "The crystal's structure or ground state is in some doubt; see the notes after the results.", "structure": {"cell": {"a": 3.83, "b": 10.719, "c": 12.685}, "sites": [["Si", "8f", 0, 0.0287, 0.0906], ["Si", "8f", 0, 0.2427, 0.0549], ["Si", "8f", 0, 0.4287, 0.1573]], "relaxed_in": "r²SCAN", "starting_structure": "a calculated one from the Materials Project"}, "values": {"host_band_gap_eV": 1.03, "stable_charges": [1, 0], "transition_levels": [{"charges": "+1/0", "above_valence_band_eV": 1.0, "below_conduction_band_eV": 0.03, "kind": "shallow donor"}], "formation_energy_with_fermi_level_at_valence_band_top_eV": {"+1": -0.45, "0": 0.56}, "formation_energy_with_fermi_level_in_mid_gap_eV": 0.07, "growth_for_these_energies": {"favours_the_defect": "most", "chemical_potentials_from_elements_at_0_K_eV": {"Li": -0.53}, "in_equilibrium_with": ["solid LiSi from the Materials Project"]}}, "measured": ["Measured on Si (Fd-3m): defect level below the conduction band 31 meV (for Li, donor, interstitial).", "Measured on Si (Fd-3m): defect level below the conduction band 0.03 eV (for Li, interstitial donor).", "Measured on Si (Fd-3m): defect level below the conduction band 0.029 eV (for Li, donor, interstitial, ion-implanted, annealed 410 C)."], "ground_state": {"method": "r²SCAN", "program": "our DFT code", "energy_above_hull_meV_per_atom": 110, "magnetic_order": "none"}, "notes_on_the_results": {"notes": ["Charges from +1 to −1 were calculated, in a supercell of 60 atoms whose images lie 10.7 Å apart. There, at one mean-value k-point, away from Γ, VASP relaxed three defect structures with PBEsol, and then, with r²SCAN, the best at each charge that the defect held. A relaxation stops, often at its first step in the second functional, once it is predicted to gain under 4 meV more in the first or 8 meV in the second, and that gain is counted. One that runs out of steps may have up to 50 meV left. The size correction (after Kumagai and Oba) uses a static permittivity of 10.4 to 12.9 by axis.", "Aligned by the mean electrostatic potential, HSE06's valence-band top lies 0.24 eV below r²SCAN's, and its conduction-band bottom 0.08 eV above r²SCAN's, whose gap is 0.71 eV with the supercell's settings. Unless it is said below, a deep level stays put while those edges move, so its depth changes by that edge's shift.", "The level (+1/0) is shallow: no deeper state of its electron was found by a search that began in PBEsol, and a hydrogen-like model with a calculated band mass of 0.3 free-electron masses binds it by roughly 0.031 eV.", "At a charge of +1, it has 14 Si at 3.13 to 3.36 Å.", "This form of Si lies 0.11 eV per atom above the element's lowest. Its atoms come from and go to the crystal itself, so that is their chemical potential, in any competing compound too. From its element at 0 K, whatever else that would form, it costs 0.53 eV less.", "With the Fermi level less than 0.45 eV above the valence-band top its energy is below zero, so it would form until it had pushed the Fermi level back.", "The remaining notes are on the crystal's structure and ground state.", "Another structure of this formula, a measured one (COD 4104917) in space group Fd-3m, lies 110 meV per atom below the crystal.", "At its size, the gap in r²SCAN is typically 20 to 40% too narrow, by our tests, and can be under half the real one."]}, "run_times": {"this_property": ["Our DFT code, r²SCAN single point (12 atoms, 40 k-points): 6 s on 4 vCPUs (AMD EPYC).", "Our DFT code, HSE06 single point with band energies (12 atoms, 96 k-points, bands at 2 k-points): 2.2 min on 16 vCPUs (AMD EPYC).", "Our DFT code, r²SCAN single point with band energies (12 atoms, 96 k-points, bands at 4 k-points): 9 s on 4 vCPUs (AMD EPYC).", "Our DFT code, r²SCAN DFPT Γ-point phonons, permittivity and Born charges with their ground state (12 atoms, 180 k-points, 640-point k-mesh for the density and further k-points of its own for the field's response): 2.1 min on 16 vCPUs (AMD EPYC).", "pydefect, finite-size charge corrections, 3 runs: 2 s each on 4 vCPUs (Intel Xeon), summing to 6 s.", "Its runs, timed or not, include those on the perfect crystal, and any on an element, but not those behind its hull of competing phases."]}}